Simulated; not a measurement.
{"formula": "CaY5Ag6", "space_group": "Cmmm", "property": "plasma frequency and Fermi velocity", "method": {"name": "r²SCAN", "program": "The DFT code and BoltzTraP2 26.3.1", "known_error": "In our tests on 28 metals, its plasma frequencies missed the measured ones by 13% in the median and were mostly too high, most of all in the magnets Fe and FeSn, at 1.7 and 2.6 times the measured."}, "notes": ["BoltzTraP2 interpolated the bands from 847 irreducible k-points. The sums over the Fermi surface are at 300 K, without spin–orbit coupling. The plasma frequency is Drude's, unscreened. All electrons are taken to have one mean free path λ, which isn't calculated. Correlations that make electrons heavier are left out."], "structure": {"cell": {"a": 5.127, "b": 15.38, "c": 7.286}, "sites": [["Ca", "2a", 0, 0, 0], ["Y", "2d", 0, 0, 0.5], ["Y", "4i", 0, 0.3341, 0], ["Y", "4j", 0, 0.3338, 0.5], ["Ag", "4l", 0, 0.5, 0.2598], ["Ag", "8n", 0, 0.1702, 0.2531]], "relaxed_in": "r²SCAN", "starting_structure": "a calculated one from the Alexandria database"}, "values": {"plasma_frequency_eV": 4.27, "rms_fermi_velocity_1e5_m_per_s": 5.33, "resistivity_times_mean_free_path_1e-16_ohm_m2": 15.2, "lowest_plasma_frequency_eV": 4.06, "highest_plasma_frequency_eV": 4.38, "resistivity_times_mean_free_path_along_best_axis_1e-16_ohm_m2": 14.6, "resistivity_times_mean_free_path_along_worst_axis_1e-16_ohm_m2": 16.6}, "ground_state": {"method": "r²SCAN", "program": "dft", "energy_above_hull_meV_per_atom": 5, "magnetic_order": "none"}, "notes_on_the_results": {"notes": ["The plasma frequency is 4.38 eV along c, 4.36 along a and 4.06 along b, with a root mean square of 4.27. On their own k-mesh, these sums have 0.59 states per eV and atom at the Fermi level.", "The resistivity times λ is 14.6 × 10⁻¹⁶ Ω m² along c, 14.7 along a and 16.6 along b, with a harmonic mean of 15.2."]}, "run_times": {"this_property": ["r²SCAN single point with band energies, 7 runs (12 atoms, 160 k-points): from 17 s (bands at 60 k-points) to 36 s (bands at 847 k-points) on 16 vCPUs, summing to 2.7 min.", "BoltzTraP2, band interpolation and Boltzmann transport, 4 runs (12 atoms, 9 bands): from 4 s (60 irreducible k-points) to 11 s (847 irreducible k-points) on 4 vCPUs (AMD EPYC), summing to 28 s.", "Together these used 46 vCPU-minutes."]}}